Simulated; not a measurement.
{"property": "capture of carriers at a defect's level", "host": "α-Al₂O₃", "formula": "Al2O3", "space_group": "R-3c", "defect": "Ga on a site of Al next to an interstitial Cu", "symbol": "Ga_Al–Cu_i", "level": "(+3/+2)", "series": ["Capture at the levels of Ga_Al–Cu_i in α-Al₂O₃", "Capture at the (+3/+2) level of Ga_Al in α-Al₂O₃, alone and with a neighbouring defect", "Capture at the (+3/+2) level of Cu_i in α-Al₂O₃, alone and with a neighbouring defect"], "method": "Every value is calculated by DFT, and not measured, in our plane-wave PAW DFT code. Each is under its method's name: the screened hybrid HSE06; DD-r²SCAN, which is r²SCAN with a share of 1/ε∞ = 0.322 of unscreened exact exchange; the middle-range hybrid HISS; or plain r²SCAN, whose gap is too narrow. The cell has 190 sites, on r²SCAN's lattice, with one mean-value k-point and smooth cutoffs centred on 510 eV (HSE06 and HISS) and 540 eV (DD-r²SCAN and r²SCAN). Each charge's start came from a search of many sites, shapes and spins in r²SCAN and HSE06, on an earlier build. HSE06 relaxed those starts. To find two states that a downhill path joins, one charge's structure is then given the other charge and relaxed. Each method relaxed both states at those spins, and followed each along the line through the minima, with closed shells kept unpolarised. Lower electronic states were searched for at both minima's structures, and not at the other points. The points take a looser SCF tolerance than the default, which moved a test's energy by under 0.2 meV. Where the carrier leaves its orbital on the defect, the difference of the two curves is extended as a straight line. Levels have Kumagai and Oba's correction (Phys. Rev. B 89, 195205), and count from that method's own band edges. The ions beyond the cell are added, as a second vibration that a point charge displaces, to the relaxation energies, Huang–Rhys factors, light, barriers and cross-sections. Cross-sections follow Alkauskas, Yan and Van de Walle (Phys. Rev. B 90, 075202), on each method's anharmonic curves. All take HSE06's electron–phonon coupling with the bands within 26 meV of the edge, uncorrected for the cell's charge, and a point charge's Sommerfeld factor at HSE06's harmonic mean mass. That analysis is by our own code. There is no spin–orbit coupling, dispersion term, vibrational entropy or narrowing of the gap by vibrations.", "lab_check": {"result": "This kind missed most of the marks that were set before it was compared with measurements. Only its levels passed. The figures are HSE06's, mostly for Si, Ge and GaN, and no gate oxide or silicon nitride was checked.", "levels": "Passed in HSE06 and DD-r²SCAN, and missed in the other two. 55 of 57 were found, and missed by 0.13 eV on average (10% of the gap), and by up to 0.67. DD-r²SCAN's missed by 0.13, HISS's by 0.18 and r²SCAN's by 0.28. Differences within a host missed by 0.14 eV, which is 90% of their mean size, though those over 0.2 eV had the right sign in 93% of pairs. The only three in oxides (Ga₂O₃ and ZnO) were all about 0.4 eV too shallow (34 to 71% of their depth). HSE06's gaps of GaN and AlN are 8% too narrow, and the other hybrids' 5 to 16% too wide. Oxides' gaps may be further off.", "relaxation_energies": "Missed. 20 were too large by 0.17 eV on average (53% of the measured mean), as an offset and not a factor, and the other hybrids' were larger still. In GaN about 0.07 eV of that comes from how the measured ones are defined. Changes within a host were good to 28%, and those over 0.1 eV had the right sign in 96% of pairs. Ten phonon energies were 37% too low, largely as they leave out the ions beyond the cell.", "light": "Missed. All 16 energies were too low, by 0.45 eV on average (17%; DD-r²SCAN's missed by 12% and HISS's by 11%) and by up to 1.3 in ZnO, though changes over 0.2 eV within a host all had the right sign. Ten widths in GaN were within 11% on average, but their order was unreliable.", "cross_sections": "Missed badly. 30 of 44 got a value. The 16 that release under three times their relaxation energy were off by a median factor of 10, and by up to 10⁵. The other 14 were off by a median factor of about 6,000, and by up to 10¹⁰ or more, nearly all too low, as were all 7 at attractive centres.", "barriers": "Missed. The cross-sections' own had a value for only 11, which missed by 0.02 eV on average, or as much as their size. Of the 16 classical barriers on the curves, 8 were under 0.1 eV, and the rest were 0.12 to 2.3 eV. So a high barrier or a small cross-section here doesn't show that the real capture is slow."}, "known_error": "A random sample, of 69 levels of 25 defects, was repeated in HSE06 in a cell about twice as large, at one k-point. In gaps over 2 eV the levels moved by 0.3% of the gap on average, the relaxation energies by 1.5% of their mean and the barriers by 5% of theirs. In narrower gaps those were 1.3%, 7% and 27%, the last mostly in a few cases. Cross-sections typically moved under twofold, but at worst by over 10⁵ (in Ge). By the later, fuller set of those repeats, about one in nine distances between the minima, and one in seven Huang–Rhys factors, moved by 10% or more. Searching 26 crossings in all coordinates changed their barriers by about 20% of their mean, and lowered 5 by over 0.1 eV. In a small cell, VASP's HSE06 repeated 172 sums of the two relaxation energies to 0.3% of their mean in the wider gaps, and to 0.5% in the narrower. In one more it ended in another electronic state, and was 55% higher. A barrier that rests on an extended curve is rough. Searching 61 defects again, with three times the random moves, found a lower state at 7 of their 183 stable charges (4%).", "definitions": "Q is the mass-weighted distance along the straight line from the higher charge's minimum (x = 0) to the lower's (x = 1). A charge's relaxation energy is its energy at the other's structure above its own minimum. Its phonon energy is from the cell's curvature along Q about that minimum, and its Huang–Rhys factor counts the phonons in its relaxation. A barrier on the curves is the least classical energy at which the two states meet, with the carrier at its band's edge. Tunnelling or a crossing off the line can make a real activation energy far lower, and a repulsive centre's field adds to it. Marcus's is (released − λ)²/4λ, for the mean relaxation energy λ, where the two are within twofold. A capture is inverted if it releases more than the final charge's relaxation energy. Light's energies are vertical ones, between the level and that band's edge. They're given where they lie in the gap and both charges keep the carrier on the defect, and don't show that it glows. A width is at half height, for a Gaussian. It takes one vibration along the line for all those in the cell, and so is narrower than they would give wherever soft and stiff ones both take part. A cross-section is for direct capture by many phonons alone, into one final structure, and is the coefficient over √(3kT/m), with the density-of-states mass. It leaves out capture through excited or hydrogen-like states, other vibrations, Auger capture and light, so a real one can be far larger. The carrier is taken to be in its band, though many oxides trap holes by themselves. A host's atom between the sites, with an empty site beside it, has sometimes just swung aside by about 1 Å, with its bonds whole. A small v is a vacancy.", "notes_with_values_in_HSE06_unless_they_name_another_method": ["Some of these results are doubtful; see the notes after them."], "band_gap_eV": {"HSE06": 8.11, "DD-r²SCAN": 10.15, "HISS": 9.45, "r²SCAN": 7.15}, "level_above_valence_band_eV": {"HSE06": 0.85, "DD-r²SCAN": 1.74, "HISS": 1.17, "r²SCAN": 0.52}, "distance_between_the_minima_u½Å": {"HSE06": 1.32, "DD-r²SCAN": 1.3, "HISS": 1.35, "r²SCAN": 1.23}, "longest_move_of_an_atom_Å": {"HSE06": 0.14, "DD-r²SCAN": 0.12, "HISS": 0.15, "r²SCAN": 0.11}, "part_of_each_relaxation_energy_from_ions_beyond_the_cell_eV": 0.39, "states": [{"charge": 3, "net_spin_μB": 2, "structure_in_HSE06": "One Cu lies between the sites, with 6 O at 1.90 to 1.92 Å and 2 Al at 2.28 to 2.29 Å. One Ga lies on a 6-fold site of Al, with 6 O at 1.85 to 2.20 Å. Those two atoms are 3.78 Å apart.", "relaxation_energy_eV": {"HSE06": 1.18, "DD-r²SCAN": 1.3, "HISS": 1.28, "r²SCAN": 1.04}, "phonon_energy_meV": {"HSE06": 63, "DD-r²SCAN": 68, "HISS": 66, "r²SCAN": 63}, "Huang_Rhys_factor": {"HSE06": 16.0, "DD-r²SCAN": 17.0, "HISS": 17.0, "r²SCAN": 14.0}}, {"charge": 2, "net_spin_μB": 1, "structure_in_HSE06": "One Cu lies between the sites, with 6 O at 1.90 to 2.06 Å and 2 Al at 2.24 to 2.25 Å. One Ga lies on a 6-fold site of Al, with 6 O at 1.87 to 2.15 Å. Those two atoms are 3.74 Å apart.", "relaxation_energy_eV": {"HSE06": 1.28, "DD-r²SCAN": 1.41, "HISS": 1.38, "r²SCAN": 1.19}, "phonon_energy_meV": {"HSE06": 66, "DD-r²SCAN": 70, "HISS": 67, "r²SCAN": 66}, "Huang_Rhys_factor": {"HSE06": 17.0, "DD-r²SCAN": 18.0, "HISS": 18.0, "r²SCAN": 16.0}}], "electron_capture": {"reaction": "Ga_Al–Cu_i(+3) + e⁻ → Ga_Al–Cu_i(+2)", "centre": "attractive", "energy_released_eV": {"HSE06": 7.27, "DD-r²SCAN": 8.41, "HISS": 8.27, "r²SCAN": 6.63}, "barrier_rests_on_an_extended_curve_in": "HSE06, DD-r²SCAN, HISS and r²SCAN", "barrier_on_the_curves_eV": {"HSE06": "over 2.5", "DD-r²SCAN": "over 2.5", "HISS": "over 2.5", "r²SCAN": "over 2.5"}, "Marcus's_barrier_eV": {"HSE06": "over 2.5", "DD-r²SCAN": "over 2.5", "HISS": "over 2.5", "r²SCAN": "over 2.5"}, "emitted_light_eV": {"HSE06": 5.99, "DD-r²SCAN": 7.0, "HISS": 6.89, "r²SCAN": 5.43}, "its_width_at_0_K_eV": {"HSE06": 0.74, "DD-r²SCAN": 0.81, "HISS": 0.77, "r²SCAN": 0.74}, "absorbed_light_that_frees_the_carrier_eV": {"DD-r²SCAN": 9.71}, "doubts_on_the_cross_section": "In HSE06 the capture releases over three times its relaxation energy, where one vibration gives far too little, and other routes usually take over. An attractive centre often captures much faster through its hydrogen-like states.", "direct_multiphonon_cross_section_at_300_K_cm²": {"HSE06": "under 1e-24", "DD-r²SCAN": "under 1e-24", "HISS": "under 1e-24", "r²SCAN": "under 1e-24"}, "in_HSE06": {"coupling_eV_per_u½Å": 0.095, "coupling_taken_at": "Ga_Al–Cu_i(+2)", "Sommerfeld_factor_at_300_K": 30.0}}, "hole_capture": {"reaction": "Ga_Al–Cu_i(+2) + h⁺ → Ga_Al–Cu_i(+3)", "centre": "repulsive", "energy_released_eV": {"HSE06": 0.85, "DD-r²SCAN": 1.74, "HISS": 1.17, "r²SCAN": 0.52}, "barrier_on_the_curves_eV": {"HSE06": 0.03, "DD-r²SCAN": 0.04, "HISS": 0.0, "r²SCAN": 0.07}, "Marcus's_barrier_eV": {"HSE06": 0.03, "DD-r²SCAN": 0.03, "HISS": 0.0, "r²SCAN": 0.08}, "emitted_light_eV": {"DD-r²SCAN": 0.44}, "absorbed_light_that_frees_the_carrier_eV": {"HSE06": 2.13, "DD-r²SCAN": 3.15, "HISS": 2.55, "r²SCAN": 1.72}, "doubts_on_the_cross_section": "The coupling along the line is very weak, as it is where symmetry forbids it, so other vibrations, or a band just past the edge, may carry the capture. A point charge overstates the repulsion of so heavy or weakly screened a carrier.", "direct_multiphonon_cross_section_at_300_K_cm²": {"HSE06": 2.7e-24, "DD-r²SCAN": 2.5e-24, "HISS": 5.1e-24, "r²SCAN": "under 1e-24"}, "its_range_among_the_hybrids_in_decades": 0.3, "in_HSE06": {"coupling_eV_per_u½Å": 0.0005, "coupling_taken_at": "Ga_Al–Cu_i(+3)", "Sommerfeld_factor_at_300_K": 5.9e-06, "coefficient_at_300_K_cm³_per_s": 2.1e-17, "cross_section_cm²": {"150 K": "under 1e-24", "450 K": 1.4e-23}, "its_activation_energy_near_300_K_eV": 0.12}}, "agreement_between_methods": {"the_level_lies": {"in the gap's lower half": "HSE06, DD-r²SCAN, HISS and r²SCAN"}, "the_lower_barrier_on_the_curves_is": {"the hole's": "HSE06, DD-r²SCAN, HISS and r²SCAN"}, "the_electron's_capture_is": {"inverted": "HSE06, DD-r²SCAN, HISS and r²SCAN"}, "the_hole's_capture_is": {"not inverted": "HSE06, HISS and r²SCAN", "inverted": "DD-r²SCAN"}, "range_of_λ_among_the_hybrids_as_percent_of_its_mean": 10}, "atoms_in_HSE06": {"orbital_that_takes_the_carrier": "By Löwdin's projections at x = 0.5 and one k-point, which can make like atoms differ, it has 46% on Cu1 (mostly d), 15% on O7 (mostly p), 15% on O8 (mostly p), 8% on O6 (mostly p) and 8% on O9 (mostly p), and 1% on the half of the atoms that is furthest from the defect.", "bonds_and_near_distances_that_change_most_Å_from_+3_to_+2": ["O8–Al5 2.130 → 1.974", "Al3–O7 2.120 → 1.967", "O7–Cu1 1.915 → 2.055", "O8–Cu1 1.916 → 2.055", "O9–Al4 2.125 → 2.046", "O6–Al2 2.120 → 2.043"], "columns": "atom | place at x = 0, in Å from the defect's middle | move to x = 1, in Å | moments at x = 0 and 1, in μB | Bader charges likewise", "nearest_atoms": ["Cu1 | 1.23 0.69 1.26 | 0.00 0.00 0.00 | 1.02 0.70 | 1.36 1.11", "Ga1 | -1.23 -0.69 -1.26 | 0.03 0.01 0.03 | 0.00 0.00 | 2.04 2.04", "O1 | -2.91 -0.57 -2.02 | 0.02 0.00 0.01 | 0.00 0.00 | -1.60 -1.61", "O2 | -0.39 -2.21 -2.00 | 0.00 0.00 0.00 | 0.01 0.00 | -1.60 -1.60", "O3 | 0.42 -0.65 0.19 | -0.02 0.00 0.00 | 0.15 0.08 | -1.49 -1.55", "O4 | -0.22 0.71 -2.08 | 0.01 0.01 0.01 | 0.00 0.00 | -1.62 -1.62", "O5 | 2.04 2.04 2.35 | 0.02 0.00 0.00 | 0.14 0.08 | -1.55 -1.60", "O6 | 1.98 -0.69 2.35 | 0.00 -0.05 0.02 | 0.15 0.06 | -1.54 -1.62", "O7 | -0.36 0.72 2.35 | -0.11 0.03 0.08 | 0.14 0.00 | -1.54 -1.67", "O8 | 2.80 0.66 0.17 | 0.11 -0.03 -0.09 | 0.14 0.00 | -1.55 -1.67", "O9 | 0.46 2.07 0.17 | 0.00 0.05 -0.03 | 0.14 0.05 | -1.55 -1.63", "O10 | -1.87 -1.97 0.19 | 0.00 0.00 0.01 | 0.00 0.00 | -1.65 -1.65", "O11 | -1.89 0.57 0.20 | -0.01 0.01 0.01 | 0.00 0.00 | -1.65 -1.65", "Al1 | 1.22 0.69 3.54 | -0.03 -0.01 -0.04 | 0.00 0.00 | 2.58 2.58", "Al2 | 1.19 -2.11 3.71 | 0.01 0.02 -0.02 | 0.00 0.00 | 2.59 2.59", "Al3 | -1.20 2.11 3.71 | 0.00 -0.04 -0.02 | 0.01 0.00 | 2.59 2.59", "Al4 | 1.25 3.49 -1.20 | -0.01 -0.02 0.02 | 0.00 0.00 | 2.59 2.59", "Al5 | 3.64 -0.74 -1.20 | 0.00 0.04 0.02 | 0.00 0.00 | 2.59 2.59"]}, "curves_in_HSE06": {"columns": "x | Q in u½Å | the cell's energy in eV above its own minimum, of Ga_Al–Cu_i(+3) | of Ga_Al–Cu_i(+2). Brackets mark a point that the curve leaves out, as one charge's electrons are changing their state there or before it, and a dash one that wasn't obtained.", "points": ["-1.65 | -2.17 | 2.623 | –", "-1.24 | -1.63 | 1.417 | –", "-0.83 | -1.09 | 0.613 | –", "-0.41 | -0.55 | 0.148 | (1.582)", "0.00 | 0.00 | 0.000 | 0.884", "0.25 | 0.33 | 0.051 | 0.499", "0.50 | 0.66 | 0.202 | 0.221", "0.75 | 0.99 | 0.448 | 0.055", "1.00 | 1.32 | 0.785 | 0.000", "1.40 | 1.84 | 1.488 | 0.141", "1.82 | 2.39 | (2.127) | 0.605", "2.24 | 2.95 | – | 1.409", "2.67 | 3.51 | – | 2.615"]}, "host_crystal": {"primitive_cell_Å": ["-4.7596 0.0000 0.0000", "2.3798 -4.1219 0.0000", "-2.3798 1.3740 4.3321"], "supercell_matrix": [[-2, -3, -1], [0, 2, -1], [3, 0, -1]], "nearest_image_Å": 12.7, "means_over_directions_in_r²SCAN": {"optical_permittivity": 3.1, "static_permittivity": 10.1, "mean_longitudinal_optical_phonon_meV": 108}, "masses_of_one_band_and_valley_in_HSE06": {"electron": {"density_of_states": 0.38, "harmonic_mean": 0.38}, "hole": {"density_of_states": 2.1, "harmonic_mean": 0.9}}}, "notes_on_the_results": {"notes_with_values_in_HSE06_unless_they_name_another_method": ["This Ga_Al–Cu_i(+2) lies 0.05 eV above the lowest that was found at that charge, which is no longer the defect as it's named. The level between the two charges' lowest states is at 0.80 eV from the valence band's edge."]}, "run_times": ["HSE06 relaxation and search for lower electronic states in our DFT code, 3 runs (191 atoms): 26 to 39 s each on one H100.", "HSE06 in our DFT code: both charges' relaxations, the points of both curves, and the searches for lower electronic states (191 atoms): 236 s on one H100.", "HSE06 relaxation of the perfect supercell, and band edges in the primitive cell, in our DFT code (190 atoms): 22 s on one H200.", "HSE06 electron–phonon couplings with the band edges in our DFT code (191 atoms): 142 s on one H100.", "DD-r²SCAN in our DFT code: both charges' relaxations, the points of both curves, and the searches for lower electronic states (191 atoms): 284 s on one H100.", "DD-r²SCAN relaxation of the perfect supercell, and band edges in the primitive cell, in our DFT code (190 atoms): 14 s on one H200.", "HISS in our DFT code: both charges' relaxations, the points of both curves, and the searches for lower electronic states (191 atoms): 226 s on one H100.", "HISS relaxation of the perfect supercell, and band edges in the primitive cell, in our DFT code (190 atoms): 28 s on one H200.", "r²SCAN in our DFT code: both charges' relaxations, the points of both curves, and the searches for lower electronic states (191 atoms): 832 s on 32 vCPUs (Intel Xeon 6975P-C).", "r²SCAN relaxation of the perfect supercell, and band edges in the primitive cell, in our DFT code (190 atoms): 12 s on 32 vCPUs (AMD EPYC)."]}